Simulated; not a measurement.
{"series": "Ge on Al in AlP", "what_changes": "the dopant's concentration, and with it the shape of its ordered array", "about": "These values are gathered from the members' own records, and the series may have further members that aren't given here. A pair of members is compared in the methods that have both. The methods disagree on it if two put it in opposite orders, each by more than any stated margin, and it's otherwise too close to tell if one is within that margin. Signs are counted likewise. A percentage is null where the mean size is within the margin. Agreement between methods doesn't show that they're right.", "quantities": [{"quantity": "free electrons for each dopant, with holes negative", "methods_and_checks": ["Plane-wave PAW calculations in VASP 6.6.1 (our patched build) of ordered supercells with the undoped lattice, on r²SCAN's structures (with rVV10 in a layered host), with no spin–orbit coupling. Our own script unfolds their bands onto the host's."], "members": [{"member": "1.56% of the Al sites (3.8×10²⁰ cm⁻³)", "note": "In TASK it has a moment. In TASK and LAK its own states pin the Fermi level, so its carriers are a rough estimate, which is very sensitive to its bonds and the k-mesh. In r²SCAN its carriers are neither clearly free nor clearly bound.", "TASK": 0.23, "LAK": 0.36}, {"member": "3.12% of the Al sites (7.6×10²⁰ cm⁻³)", "note": "In HSE06, TASK and LAK it has a moment. In TASK and LAK its own states pin the Fermi level, so its carriers are a rough estimate, which is very sensitive to its bonds and the k-mesh. In HSE06 and r²SCAN its carriers are neither clearly free nor clearly bound.", "TASK": 0.17, "LAK": 0.24}, {"member": "6.25% of the Al sites (1.5×10²¹ cm⁻³)", "note": "In HSE06, TASK and LAK it has a moment. In r²SCAN, TASK and LAK its carriers are neither clearly free nor clearly bound.", "HSE06": 1.0}], "agreement": {"margin": 0.15, "all methods": {"on_each_member's_sign": {"agree": 2, "disagree": 0}, "on_each_pair's_order": {"agree": 0, "disagree": 0, "too_close_to_tell": 1}}, "LAK against TASK": {"on_each_member's_sign": {"agree": 2, "disagree": 0}, "on_each_pair's_order": {"agree": 0, "disagree": 0, "too_close_to_tell": 1}, "mean_difference": 0.1, "mean_absolute_difference_as_percent_of_the_mean_size": 50.0, "mean_absolute_difference_in_changes_between_members_as_percent_of_their_mean_size": null}}}, {"quantity": "the change in the gap between the host's band edges, at the undoped lattice, in eV", "methods_and_checks": ["Plane-wave PAW calculations in VASP 6.6.1 (our patched build) of ordered supercells with the undoped lattice, on r²SCAN's structures (with rVV10 in a layered host), with no spin–orbit coupling. Our own script unfolds their bands onto the host's. None of these functionals has the carriers' dynamical screening, which narrows a real doped crystal's gap, and only the hybrid has part of their exchange. The gap's narrowing by carriers missed our check: for Si in β-Ga₂O₃ and Zn in GaAs, HSE06 gave only about 12% of that inferred from measurements, and the meta-GGAs about 5%. For 11 isovalent dopants in tetrahedral hosts and In₂O₃, HSE06's change of gap, with the lattice free, always had the measured sign, and a median error of 0.02 eV, or 18% (15 to 34% in the meta-GGAs). It missed our check on the differences between one host's dopants. The array's shape matters. For 147 dopants in two shapes of cell, scaled to one concentration, r²SCAN's change of gap differed by a median of 0.012 eV (28% of it), and for one in ten by over 0.04 eV, or more than its own size. The edges are the host's own, at Γ and at X, and each is the mean of any states that the dopant splits, at one k-point of the cell. Its own states, a split-off one or another valley may lie further into the gap."], "members": [{"member": "1.56% of the Al sites (3.8×10²⁰ cm⁻³)", "note": "In TASK it has a moment. In TASK and LAK its own states pin the Fermi level, so its carriers are a rough estimate, which is very sensitive to its bonds and the k-mesh. In r²SCAN its carriers are neither clearly free nor clearly bound.", "r²SCAN": -0.008, "TASK": -0.011, "LAK": -0.006}, {"member": "3.12% of the Al sites (7.6×10²⁰ cm⁻³)", "note": "In HSE06, TASK and LAK it has a moment. In TASK and LAK its own states pin the Fermi level, so its carriers are a rough estimate, which is very sensitive to its bonds and the k-mesh. In HSE06 and r²SCAN its carriers are neither clearly free nor clearly bound.", "HSE06": -0.012, "r²SCAN": -0.008, "TASK": -0.019, "LAK": -0.009}, {"member": "6.25% of the Al sites (1.5×10²¹ cm⁻³)", "note": "In HSE06, TASK and LAK it has a moment. In r²SCAN, TASK and LAK its carriers are neither clearly free nor clearly bound.", "HSE06": -0.026, "r²SCAN": -0.009, "TASK": -0.027, "LAK": -0.014}], "agreement": {"margin": 0.01, "all methods": {"on_each_member's_sign": {"agree": 0, "disagree": 0, "too_close_to_tell": 3}, "on_each_pair's_order": {"agree": 0, "disagree": 0, "too_close_to_tell": 3}}, "TASK against r²SCAN": {"on_each_member's_sign": {"agree": 0, "disagree": 0, "too_close_to_tell": 3}, "on_each_pair's_order": {"agree": 0, "disagree": 0, "too_close_to_tell": 3}, "mean_difference": -0.0107, "mean_absolute_difference_as_percent_of_the_mean_size": null, "mean_absolute_difference_in_changes_between_members_as_percent_of_their_mean_size": null}, "LAK against r²SCAN": {"on_each_member's_sign": {"agree": 0, "disagree": 0, "too_close_to_tell": 3}, "on_each_pair's_order": {"agree": 0, "disagree": 0, "too_close_to_tell": 3}, "mean_difference": -0.00133, "mean_absolute_difference_as_percent_of_the_mean_size": null, "mean_absolute_difference_in_changes_between_members_as_percent_of_their_mean_size": null}, "HSE06 against r²SCAN": {"on_each_member's_sign": {"agree": 0, "disagree": 0, "too_close_to_tell": 2}, "on_each_pair's_order": {"agree": 0, "disagree": 0, "too_close_to_tell": 1}, "mean_difference": -0.0105, "mean_absolute_difference_as_percent_of_the_mean_size": null, "mean_absolute_difference_in_changes_between_members_as_percent_of_their_mean_size": null}}}, {"quantity": "the change in the gap once the lattice is free, in eV", "methods_and_checks": ["Plane-wave PAW calculations in VASP 6.6.1 (our patched build) of ordered supercells with the undoped lattice, on r²SCAN's structures (with rVV10 in a layered host), with no spin–orbit coupling. Our own script unfolds their bands onto the host's. None of these functionals has the carriers' dynamical screening, which narrows a real doped crystal's gap, and only the hybrid has part of their exchange. The gap's narrowing by carriers missed our check: for Si in β-Ga₂O₃ and Zn in GaAs, HSE06 gave only about 12% of that inferred from measurements, and the meta-GGAs about 5%. For 11 isovalent dopants in tetrahedral hosts and In₂O₃, HSE06's change of gap, with the lattice free, always had the measured sign, and a median error of 0.02 eV, or 18% (15 to 34% in the meta-GGAs). It missed our check on the differences between one host's dopants. The array's shape matters. For 147 dopants in two shapes of cell, scaled to one concentration, r²SCAN's change of gap differed by a median of 0.012 eV (28% of it), and for one in ten by over 0.04 eV, or more than its own size. The edges are the host's own, at Γ and at X, and each is the mean of any states that the dopant splits, at one k-point of the cell. Its own states, a split-off one or another valley may lie further into the gap. To that is added the undoped host's change of gap, in r²SCAN, under the strain that would free the doped cell."], "members": [{"member": "1.56% of the Al sites (3.8×10²⁰ cm⁻³)", "note": "In TASK it has a moment. In TASK and LAK its own states pin the Fermi level, so its carriers are a rough estimate, which is very sensitive to its bonds and the k-mesh. In r²SCAN its carriers are neither clearly free nor clearly bound.", "r²SCAN": -0.009, "TASK": -0.012, "LAK": -0.007}, {"member": "3.12% of the Al sites (7.6×10²⁰ cm⁻³)", "note": "In HSE06, TASK and LAK it has a moment. In TASK and LAK its own states pin the Fermi level, so its carriers are a rough estimate, which is very sensitive to its bonds and the k-mesh. In HSE06 and r²SCAN its carriers are neither clearly free nor clearly bound.", "HSE06": -0.013, "r²SCAN": -0.009, "TASK": -0.02, "LAK": -0.01}, {"member": "6.25% of the Al sites (1.5×10²¹ cm⁻³)", "note": "In HSE06, TASK and LAK it has a moment. In r²SCAN, TASK and LAK its carriers are neither clearly free nor clearly bound.", "HSE06": -0.027, "r²SCAN": -0.01, "TASK": -0.027, "LAK": -0.014}], "agreement": {"margin": 0.01, "all methods": {"on_each_member's_sign": {"agree": 0, "disagree": 0, "too_close_to_tell": 3}, "on_each_pair's_order": {"agree": 0, "disagree": 0, "too_close_to_tell": 3}}, "TASK against r²SCAN": {"on_each_member's_sign": {"agree": 0, "disagree": 0, "too_close_to_tell": 3}, "on_each_pair's_order": {"agree": 0, "disagree": 0, "too_close_to_tell": 3}, "mean_difference": -0.0103, "mean_absolute_difference_as_percent_of_the_mean_size": null, "mean_absolute_difference_in_changes_between_members_as_percent_of_their_mean_size": null}, "LAK against r²SCAN": {"on_each_member's_sign": {"agree": 0, "disagree": 0, "too_close_to_tell": 3}, "on_each_pair's_order": {"agree": 0, "disagree": 0, "too_close_to_tell": 3}, "mean_difference": -0.001, "mean_absolute_difference_as_percent_of_the_mean_size": null, "mean_absolute_difference_in_changes_between_members_as_percent_of_their_mean_size": null}, "HSE06 against r²SCAN": {"on_each_member's_sign": {"agree": 0, "disagree": 0, "too_close_to_tell": 2}, "on_each_pair's_order": {"agree": 0, "disagree": 0, "too_close_to_tell": 1}, "mean_difference": -0.0105, "mean_absolute_difference_as_percent_of_the_mean_size": null, "mean_absolute_difference_in_changes_between_members_as_percent_of_their_mean_size": null}}}, {"quantity": "the Fermi level's depth into the conduction band, in eV", "methods_and_checks": ["Plane-wave PAW calculations in VASP 6.6.1 (our patched build) of ordered supercells with the undoped lattice, on r²SCAN's structures (with rVV10 in a layered host), with no spin–orbit coupling. Our own script unfolds their bands onto the host's. The rise of the absorption edge, or of the Fermi level over the valence edge, missed our check: for 10 donors in oxides and GaN, HSE06's was always above the measured one, by a median of 0.24 eV, or 82%, and the meta-GGAs' by 0.23 to 0.29 eV. It had the right order in 39 of the 41 pairs of one lab's samples that differ by over 0.05 eV. Between two shapes of cell, for 120 donors and acceptors in r²SCAN, the dopant's effect on the Fermi level differed by a median of 0.006 eV (2% of its depth), and for one in ten by over 0.04 eV (9%). Its effect on the mass differed by under 4% of the mass for nine in ten."], "members": [{"member": "1.56% of the Al sites (3.8×10²⁰ cm⁻³)", "note": "In TASK it has a moment. In TASK and LAK its own states pin the Fermi level, so its carriers are a rough estimate, which is very sensitive to its bonds and the k-mesh. In r²SCAN its carriers are neither clearly free nor clearly bound.", "TASK": 0.092, "LAK": 0.107}, {"member": "3.12% of the Al sites (7.6×10²⁰ cm⁻³)", "note": "In HSE06, TASK and LAK it has a moment. In TASK and LAK its own states pin the Fermi level, so its carriers are a rough estimate, which is very sensitive to its bonds and the k-mesh. In HSE06 and r²SCAN its carriers are neither clearly free nor clearly bound.", "TASK": 0.124, "LAK": 0.136}], "agreement": {"margin": 0.03, "LAK against TASK": {"on_each_member's_sign": {"agree": 2, "disagree": 0}, "on_each_pair's_order": {"agree": 0, "disagree": 0, "too_close_to_tell": 1}, "mean_difference": 0.0135, "mean_absolute_difference_as_percent_of_the_mean_size": 12.5, "mean_absolute_difference_in_changes_between_members_as_percent_of_their_mean_size": 9.4}}}, {"quantity": "the lattice's mean linear strain over the dopants' density, in Å³", "methods_and_checks": ["r²SCAN in VASP 6.6.1 (our patched build): the stress of an ordered supercell, relaxed at the undoped lattice, over the host's stiffness. Against measured lattices, for 17 dopants in Si, Ge, diamond, GaAs, GaSb and two oxides, the median error in the strain over the dopants' density was 0.25 Å³, or 9%, with every sign right, which passed our check. In those oxides, Nb's in SrTiO₃ was 1% too large, and Sn's in In₂O₃ 37% too small. It has no layered host."], "members": [{"member": "1.56% of the Al sites (3.8×10²⁰ cm⁻³)", "note": "In TASK it has a moment. In TASK and LAK its own states pin the Fermi level, so its carriers are a rough estimate, which is very sensitive to its bonds and the k-mesh. In r²SCAN its carriers are neither clearly free nor clearly bound.", "r²SCAN": -0.41}, {"member": "3.12% of the Al sites (7.6×10²⁰ cm⁻³)", "note": "In HSE06, TASK and LAK it has a moment. In TASK and LAK its own states pin the Fermi level, so its carriers are a rough estimate, which is very sensitive to its bonds and the k-mesh. In HSE06 and r²SCAN its carriers are neither clearly free nor clearly bound.", "r²SCAN": -0.29}, {"member": "6.25% of the Al sites (1.5×10²¹ cm⁻³)", "note": "In HSE06, TASK and LAK it has a moment. In r²SCAN, TASK and LAK its carriers are neither clearly free nor clearly bound.", "r²SCAN": -0.09}]}]}